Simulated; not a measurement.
{"formula": "SrCoOSe", "space_group": "P6_3mc", "property": "lattice thermal conductivity", "of": {"temperature_K": 300}, "method": {"name": "the phonons' Boltzmann equation with three-phonon, four-phonon and isotope scattering but none by spins, and wave-like tunnelling between branches, on forces from r²SCAN", "program": "The DFT code, phono3py 4.13 and FourPhonon 1.3, with our own scripts for the force constants", "known_error": "In our test of r²SCAN near 300 K on 44 crystals that are bonded in three dimensions, it lay typically 13% above single crystals' measured values and 50% above polycrystals', and one in ten was off by a factor of 2. None of those was a metal or a magnet, or held hydrogen."}, "notes": ["The crystal is taken as perfectly ordered, and any mixing of its elements on one kind of site, as in a solid solution, would usually lower the conductivity, and greatly if their masses differ widely.", "The conductivity is a mean over directions, for the perfect lattice as it is at 0 K, whether or not that survives to this temperature.", "The force constants were fitted to the forces in 28 randomly displaced supercells, with Born charges found by perturbation theory with PBEsol+U, on the crystal as relaxed in that, with a U of 3.32 eV on Co.", "The strongest bonds set the cubic forces' share, which says little of a loosely held atom.", "The carriers' medians are weighted by the heat that each mode carries, and that of the free path needn't be the product of the other two. These medians follow whichever modes still carry the heat, so more scattering can raise them.", "The carriers' speed along a direction is only its part that way, and the figures that name no direction are of the mean.", "Branches are counted from the lowest at each wavevector.", "The phonons' mesh has 1,445 wavevectors, and a listed mode's share of the heat is that of all its equivalent wavevectors together. The modes nearest Γ also stand for the longer waves that the mesh misses, so their shares, and those of the lowest frequencies, depend on the mesh.", "Tunnelling between branches is in the conductivity, and is left out of the shares of the heat and of the medians.", "The grains' walls are taken to scatter every phonon. The values by axis within one grain include tunnelling.", "The heat capacity and the diffusivity too are the vibrations' alone.", "Wavevectors q are in the reciprocal axes of the conventional cell.", "The remaining notes are on the crystal's structure and ground state.", "r²SCAN can choose the wrong magnetic order, or give one to a crystal that really has none.", "r²SCAN puts the magnetic metals Cr, Fe and Co too low in energy beside many of their compounds, so this crystal's energy above the hull may be too high."], "caution": "Some of these results are doubtful; see the notes after them.", "structure": {"cell": {"a": 4.02, "c": 11.441}, "sites": [["Sr", "2b", "1/3", "2/3", 0], ["Co", "2a", 0, 0, 0.2243], ["O", "2a", 0, 0, 0.0633], ["Se", "2b", "1/3", "2/3", 0.2966]], "relaxed_in": "r²SCAN", "starting_structure": "a calculated one from the Alexandria database"}, "values": {"conductivity_W_per_m_K": 7.6, "conductivity_by_axis_W_per_m_K": {"a": 9.2, "b": 9.2, "c": 4.4}, "isotopically_pure_conductivity_W_per_m_K": 7.7, "conductivity_in_100_nm_grains_W_per_m_K": 5.4, "conductivity_by_axis_within_one_100_nm_grain_W_per_m_K": {"a": 6.5, "b": 6.5, "c": 3.1}, "frequency_below_which_heat_is_carried_in_100_nm_grains_cm-1": {"50%": 81, "90%": 147}, "percent_of_heat_by_the_lowest_three_branches_in_100_nm_grains": 46, "lattice_thermal_diffusivity_mm2_per_s": 4.1, "isochoric_heat_capacity_MJ_per_m3_K": 1.86, "heat_carriers": {"median_free_path_nm": 27, "median_speed_km_per_s": 2.1, "median_lifetime_ps": 12, "percent_of_heat_capacity_that_carries_half_the_heat": 4.0}, "heat_carriers_along_the_best_direction": {"median_speed_km_per_s": 1.6, "median_lifetime_ps": 11, "percent_of_heat_capacity_that_carries_half_the_heat": 2.6}, "heat_carriers_along_the_worst_direction": {"median_speed_km_per_s": 1.8, "median_lifetime_ps": 12, "percent_of_heat_capacity_that_carries_half_the_heat": 1.1}, "frequency_below_which_heat_is_carried_cm-1": {"50%": 70, "90%": 137}, "percent_of_heat_by_frequency_cm-1": {"0 to 20": 7, "20 to 40": 17, "40 to 60": 17, "60 to 80": 17, "80 to 100": 17, "100 to 120": 10, "120 to 140": 5, "140 to 160": 3, "160 to 180": 1, "over 180": 4}, "percent_of_heat_by_branch": {"1": 21, "2": 15, "3": 20, "4": 8, "5": 9, "6": 4, "7 to 24": 23}, "modes_that_carry_the_most_heat": [{"branch": 1, "at": "q = (1/17, 0, 0)", "equivalent_wavevectors": 6, "frequency_cm-1": 14, "speed_km_per_s": 2.4, "lifetime_ps": 280, "percent_of_heat": 4.0}, {"branch": 3, "at": "q = (1/17, 0, 0)", "equivalent_wavevectors": 6, "frequency_cm-1": 26, "speed_km_per_s": 4.7, "lifetime_ps": 65, "percent_of_heat": 3.5}, {"branch": 3, "at": "q = (1/17, 0, 1/5)", "equivalent_wavevectors": 12, "frequency_cm-1": 36, "speed_km_per_s": 4.5, "lifetime_ps": 22, "percent_of_heat": 2.1}, {"branch": 1, "at": "q = (1/17, 0, 1/5)", "equivalent_wavevectors": 12, "frequency_cm-1": 18, "speed_km_per_s": 2.3, "lifetime_ps": 59, "percent_of_heat": 1.4}, {"branch": 2, "at": "q = (1/17, 0, 1/5)", "equivalent_wavevectors": 12, "frequency_cm-1": 20, "speed_km_per_s": 2.5, "lifetime_ps": 44, "percent_of_heat": 1.2}, {"branch": 3, "at": "q = (1/17, 1/17, 0)", "equivalent_wavevectors": 6, "frequency_cm-1": 45, "speed_km_per_s": 4.4, "lifetime_ps": 32, "percent_of_heat": 1.2}, {"branch": 5, "at": "q = (2/17, 1/17, 1/5)", "equivalent_wavevectors": 24, "frequency_cm-1": 72, "speed_km_per_s": 4.0, "lifetime_ps": 12, "percent_of_heat": 1.2}, {"branch": 2, "at": "q = (1/17, 0, 0)", "equivalent_wavevectors": 6, "frequency_cm-1": 15, "speed_km_per_s": 2.6, "lifetime_ps": 66, "percent_of_heat": 1.1}], "heat_capacity_weighted_anharmonic_linewidth_percent_of_frequency": 1.0, "cubic_forces_at_classical_thermal_displacements_percent_of_harmonic": 21, "four_phonon_percent_of_heat_carrying_phonons_scattering": 12, "tunnelling_percent_of_conductivity": 1}, "ground_state": {"method": "r²SCAN", "program": "dft", "energy_above_hull_meV_per_atom": 23, "magnetic_order": "antiferromagnetic"}, "notes_on_the_results": {"notes": ["The forces are those of the antiferromagnetic state that was calculated, at 0 K. Its spins then have less symmetry than the crystal, so the fit averages the force constants over their domains, and misses the harmonic forces by 1.8%. Heat that the spins carry is left out, and so is their scattering of phonons. That scattering would lower the lattice's part, above all where the spins are disordered. In our test at 300 K, MnF₂, MnO and MnTe, and NiO and Fe₂O₃ with a U, came out at 0.7 to 1.4 times their measured conductivities, but Cr₂O₃ at 3.4 times.", "The conductivity would be 19% higher without four-phonon scattering, and 7% lower in the relaxation-time approximation.", "Our own correction for the longest sound waves, which phono3py's mesh samples poorly, gives 6% of the conductivity.", "By the fitted force constants, the lowest optical mode at Γ is 62 cm⁻¹, moving the atoms mostly perpendicular to c, with 39% of its kinetic energy on Se, 33% on Co and 24% on Sr; and the lowest mode of the waves that double the cell, at A, is 36 cm⁻¹, moving the atoms mostly perpendicular to c, with 36% of its kinetic energy on Sr, 33% on Se and 25% on Co. Under 40 cm⁻¹ the fit can be off by tens of cm⁻¹, and can hide a weak instability. A mode can be low because its atoms are heavy, so these shares needn't show which atom is held most loosely.", "A separate calculation of its harmonic spectrum, by frozen waves, found no imaginary mode at its own wavevectors.", "The remaining notes are on the crystal's structure and ground state.", "A non-collinear magnetic order, of which none was calculated, is likely to be lower.", "In its magnetic order, a distortion shifts atoms by up to 0.01 Å, which is averaged out in the structure that is given.", "Without a U, the gap in r²SCAN of a compound with moments on an open d shell can be several times too narrow."]}, "run_times": {"this_property": ["Drawing of randomly displaced supercells: 2 s on 4 vCPUs (AMD EPYC).", "r²SCAN single point, 32 runs (spin-polarised): from 55 s (96 atoms, 4 k-points) to 6.3 min (160 atoms, 6 k-points) on 16 vCPUs (AMD EPYC), summing to 68 min.", "PBEsol+U single point, 2 runs (32 atoms, 18 k-points, spin-polarised): 38 to 84 s each on 4 vCPUs.", "PBEsol+U single point (32 atoms, 72 k-points, spin-polarised): 48 s on 16 vCPUs (AMD EPYC).", "PBEsol+U search for the lowest filling of the orbitals (32 atoms, 8 k-points, spin-polarised, light settings): 41 s on 16 vCPUs (AMD EPYC).", "PBEsol+U relaxation (32 atoms, 18 k-points, spin-polarised, 5 steps): 30 s on 16 vCPUs (AMD EPYC).", "PBEsol+U single point with band energies, 3 runs (32 atoms, 72 k-points, spin-polarised): from 64 s (bands at 8 k-points) to 2.4 min (bands at 55 k-points) on 16 vCPUs (AMD EPYC), summing to 4.6 min.", "PBEsol+U DFPT permittivity and Born charges with their ground state (32 atoms, 24 k-points, further k-points of its own for the field's response, spin-polarised): 2.8 min on 16 vCPUs (AMD EPYC).", "phono3py and FourPhonon, phonon Boltzmann transport with three-phonon scattering and randomly sampled four-phonon processes, after a fit of force constants to given forces (8 atoms, 1,445 three-phonon q-points): 2.7 min on 16 vCPUs (AMD EPYC).", "Together these used 21 vCPU-hours."]}}